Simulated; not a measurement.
{"formula": "CuCo3Sn2S8", "space_group": "Imm2", "property": "magnetic moments under pressure", "method": {"name": "r²SCAN, from cells of slightly less and more volume with the shape and atoms relaxed, at 0 K", "program": "dft", "known_error": "In our tests of r²SCAN on three strongly magnetic metals, the net moment's fall with pressure was within 12% of the measured one in two of them, but three times too small in YFe₂, and in 29 crystals whose d ln m/d ln V was 1 or more, another meta-GGA found no magnetic order in half, and typically differed by a factor of two in the rest."}, "notes": ["The values leave out spin–orbit coupling.", "The remaining notes are on the crystal's structure and ground state.", "r²SCAN can give a metal moments that are too large, or that the real one lacks, and can choose the wrong order."], "caution": "Some of these results are doubtful; see the notes after them.", "values": {"log_moment_slope_with_log_volume": null, "hydrostatic_bulk_modulus_GPa": 89.9}, "structure": {"cell": {"a": 6.995, "b": 7.194, "c": 9.905}, "sites": [["Cu", "2a", 0, 0, 0], ["Co", "2b", 0, 0.5, 0.2699], ["Co", "4c", 0.2516, 0, 0.3838], ["Sn", "4d", 0, 0.2505, 0.6343], ["S", "4c", 0.2461, 0, 0.1515], ["S", "4c", 0.2556, 0, 0.6165], ["S", "4d", 0, 0.2155, 0.3788], ["S", "4d", 0, 0.2817, 0.8869]], "relaxed_in": "r²SCAN", "starting_structure": "a calculated one from the Materials Project"}, "ground_state": {"method": "r²SCAN", "program": "dft", "energy_above_hull_meV_per_atom": 38, "magnetic_order": "ferromagnetic", "kind_of_order_is_decided_in_this_method": false}, "notes_on_the_results": {"notes": ["With 2% less and more volume (steps of 0.02 in ln V), and the shape and atoms relaxed, in the same magnetic order, the pressure changes by +1.91 and −1.68 GPa, which is a bulk modulus of 89.9 GPa. Each 1% of volume changes a by 0.39%, b by 0.28% and c by 0.33%.", "The integral of the spin density's size, which is 0.22 μB per atom, changes by −6.25% when squeezed and by +10.59% when stretched. Those make no single slope, as where the spin state changes. The squeezed side alone gives a d ln m/d ln V of 3.13 and the stretched side 5.30, and neither counts as a result.", "The remaining notes are on the crystal's structure and ground state.", "The magnetic order is undecided, since the lowest states are too close to rank with confidence.", "The ground state's bands, in r²SCAN, touch or overlap only slightly, and that functional can close a real gap."]}, "run_times": {"this_property": ["r²SCAN relaxation in a fixed cell, 6 runs (14 atoms, 7×7×7 k-mesh, spin-polarised): from 56 s (3 steps) to 90 s (4 steps) on 16 vCPUs (AMD EPYC), summing to 7.3 min."]}}